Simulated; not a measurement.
{"formula": "Ba2MgAg", "space_group": "R3m", "property": "relaxed structure and formation energy", "method": {"name": "r²SCAN+rVV10", "program": "dft", "known_error": "On layered crystals in our tests, it missed measured formation enthalpies by 0.08 eV per atom and volumes by 1.9% on average. Its competing phases and elements may have used any of our builds. Put on one zero, their energies agreed within 0.13 meV per atom in nine of ten, but about one magnetic run in fifty ended in another state."}, "notes": ["A learned potential took the relaxation's first steps, and DFT finished it. No distortion of lower symmetry was looked for, except any that an order of spins or orbitals brings, so the crystal may be unstable against one.", "In our tests the cohesive energies of 22 transition metals missed by 0.4 eV per atom on average, and a compound carries its elements' errors in proportion.", "The states at the Fermi level are averaged over about 0.1 eV.", "A label such as Ba1 counts that element's sites, in the structure's order.", "The formation energy is relative to bcc Ba, hcp Mg and fcc Ag."], "structure": {"cell": {"a": 4.858, "c": 25.244}, "sites": [["Ba", "3a", 0, 0, 0], ["Ba", "3a", 0, 0, 0.1827], ["Mg", "3a", 0, 0, 0.4236], ["Ag", "3a", 0, 0, 0.7594]], "relaxed_in": "r²SCAN+rVV10", "before_relaxation": {"source": "a calculated one from the Alexandria database", "space_group": "R3m", "cell": {"a": 4.871, "c": 25.849}, "sites": [["Ba", "3a", 0, 0, 0], ["Ba", "3a", 0, 0, 0.1804], ["Mg", "3a", 0, 0, 0.4236], ["Ag", "3a", 0, 0, 0.7569]]}}, "values": {"formation_energy_eV_per_atom": -0.105, "energy_above_hull_meV_per_atom": 55, "cohesive_energy_eV_per_atom": 2.46, "band_gap_eV": 0.0, "states_at_fermi_level_per_eV_per_atom": 0.87, "unenhanced_sommerfeld_coefficient_mJ_per_K2_per_mol_of_atoms": 2.04, "density_g_per_cm3": 3.93, "volume_Å3_per_atom": 43.0, "magnetic_order": "antiferromagnetic", "kind_of_order_is_decided_in_this_method": true, "net_moment_μB_per_formula_unit": 0.0, "dimensions_of_bonding": 2, "is_polar": true, "nearest_neighbours_Å": {"Mg–Ag": 2.81, "Ba–Ag": 3.61, "Ba–Mg": 3.61}, "neighbours": {"Ba1": "3 Mg at 3.61 Å and 3 Ag at 3.65 Å", "Ba2": "3 Ag at 3.61 Å and 3 Mg at 3.65 Å", "Mg": "3 Ag at 2.81 Å and 6 Ba (3 at 3.61 and 3 at 3.65 Å)", "Ag": "3 Mg at 2.81 Å and 6 Ba (3 at 3.61 and 3 at 3.65 Å)"}, "lowest_mixture_of_other_formulas": [{"formula": "BaAg", "space_group": "Pnma", "share_of_atoms": 0.5, "formation_energy_eV_per_atom": -0.242, "structure_is_from": "the Materials Project"}, {"formula": "BaMg2", "space_group": "P6_3/mmc", "share_of_atoms": 0.375, "formation_energy_eV_per_atom": -0.105, "structure_is_from": "the Materials Project"}, {"formula": "Ba", "share_of_atoms": 0.125}], "energy_above_that_mixture_meV_per_atom": 55}, "notes_on_the_results": {"notes": ["The hull is built from a list of measured and predicted phases of these elements, in the same method. Most of those were relaxed by a learned potential and then loosely by DFT, which in a few left the potential's cell as it was. Unlike the crystal, the competing phases and elements weren't searched for opposed orders of spins that no one atom holds, which could lower some of them.", "The strongest bonds, judged by their lengths, form layers, and the shortest contact between those is Ba–Ba at 4.72 Å.", "Another structure of this formula, one built by analogy with a form of Ba₂MgIn, in space group Cmcm, lies 17 meV per atom below the crystal. That structure has a formation energy of −0.122 eV per atom and 35.7 Å³ per atom, and is listed with 8 atoms in its primitive cell. On its own mesh of k-points, that structure's gap is zero in r²SCAN+rVV10.", "Each spin is spread over several atoms or lies between them. The spin density's absolute value adds up to 1.05 μB per formula unit, and the moments within atomic spheres, without their signs, to 0.05. The state that counts as parallel spins has a net moment of 0.25 μB per formula unit, though part of that state's own spin density is opposed, so that its absolute value adds up to 1.05. DFT often gives a metal weak moments that the real one lacks, so this one's may not be real."]}, "run_times": {"relaxation_and_ground_state": ["The learned potential PET-MAD, first guess at the structure, which DFT may not use (4 atoms): 23 s on 4 vCPUs (AMD EPYC).", "r²SCAN+rVV10 single point, 8 runs: from 4 s (4 atoms, 196 k-points, light settings) to 79 s (8 atoms, 98 k-points, spin-polarised, light settings) on 4 vCPUs, summing to 2.9 min.", "r²SCAN+rVV10 single point, 2 runs (8 atoms, 128 k-points, spin-polarised, light settings): 18 s to 2.9 min each on 16 vCPUs.", "r²SCAN+rVV10 relaxation, 4 runs (4 atoms): from 13 s (1,372 k-points, 5 steps) to 35 s (1,372 k-points, spin-polarised, 5 steps) on 16 vCPUs (AMD EPYC), summing to 83 s.", "r²SCAN+rVV10 relaxation (4 atoms, 256 k-points, 5 steps): 34 s on 4 vCPUs (Intel Xeon).", "r²SCAN+rVV10 single point, 13 runs (spin-polarised): from 14 s (4 atoms, 108 k-points, light settings) to 9.7 min (8 atoms, 675 k-points) on 4 vCPUs (Intel Xeon), summing to 27 min.", "r²SCAN+rVV10 single point (8 atoms, 1,600 k-points, spin-polarised): 2.9 min on 16 vCPUs (Intel Xeon).", "r²SCAN+rVV10 single point, with its SCF unconverged (8 atoms, 1,600 k-points, spin-polarised): 22 min on 4 vCPUs (Intel Xeon).", "r²SCAN+rVV10 single point (8 atoms, 1,600 k-points, spin-polarised): 14 min on 16 vCPUs (Intel Xeon).", "r²SCAN+rVV10 relaxation (8 atoms, 675 k-points, spin-polarised, 5 steps): 2.9 min on 16 vCPUs (Intel Xeon).", "r²SCAN+rVV10 single point with band energies (8 atoms, 675 k-points, bands at 88 k-points, spin-polarised): 7.6 min on 4 vCPUs (Intel Xeon).", "Together these used 10 vCPU-hours."]}}